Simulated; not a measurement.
{"formula": "AgRhO2", "space_group": "R-3m", "property": "point defect", "of": {"defect": "Rh on Ag's site"}, "method": {"name": "r²SCAN supercell at one k-point, searched from several starting structures in PBEsol, corrected for its size, and set against HSE06's band edges", "program": "VASP 6.6.1, with our DFT code for the band edges and the permittivity, and pydefect 0.10.1 for the correction", "known_error": "This sort of defect wasn't checked systematically, but donors' levels deeper than 0.1 eV were 0.4 eV from measured ones on average, and anion vacancies' 0.6 eV; formation energies were 0.5 eV off for Schottky and Frenkel pairs, nearly all in halides, and a like calculation of neutral oxygen vacancies was 0.8 eV off."}, "notes": ["Charges from +4 to −2 were calculated, in a supercell of 72 atoms whose images lie 9.9 Å apart. There, at one mean-value k-point, away from Γ, VASP relaxed 20 defect structures with PBEsol, and then, with r²SCAN, the best at each charge that the defect held. A relaxation stops, often at its first step in the second functional, once it is predicted to gain under 4 meV more in the first or 8 meV in the second, and that gain is counted. One that runs out of steps may have up to 50 meV left. The size correction (after Kumagai and Oba) uses a static permittivity of 11.8 to 12.4 by axis.", "O₂ is taken as no richer than at 1000 K and 1 bar, and all else is at 0 K.", "Each charge's spin was chosen at a k-point that splits degenerate levels, and in PBEsol unless another came close there, so a higher one may be the true one. Only the nearest neighbours are listed, so longer bonds may be left out.", "The remaining notes are on the crystal's structure and ground state.", "r²SCAN puts Cu's and Ag's filled d levels too high, so such a compound's gap is typically 0.8 to 1.5 eV too narrow, and can close."], "caution": "Some of these results are doubtful; see the notes after them.", "structure": {"cell": {"a": 3.075, "c": 18.684}, "sites": [["Ag", "3a", 0, 0, 0], ["Rh", "3b", 0, 0, 0.5], ["O", "6c", 0, 0, 0.1126]], "relaxed_in": "r²SCAN", "starting_structure": "a calculated one from the Materials Project"}, "values": {"host_band_gap_eV": 2.11, "stable_charges": [0, -1], "further_charges_may_be_stable": true, "transition_levels": [{"charges": "0/-1", "above_valence_band_eV": 1.42, "below_conduction_band_eV": 0.69}], "formation_energy_with_fermi_level_at_valence_band_top_eV": {"0": 1.54, "-1": 2.96}, "formation_energy_with_fermi_level_in_mid_gap_eV": 1.54, "growth_for_these_energies": {"favours_the_defect": "most", "chemical_potentials_from_elements_at_0_K_eV": {"Rh": -0.32, "Ag": 0.0}, "in_equilibrium_with": ["elemental Ag", "solid Rh₂O₃ from the Materials Project"]}, "opposite_growth": {"chemical_potentials_from_elements_at_0_K_eV": {"Rh": -0.67, "Ag": 0.0}, "in_equilibrium_with": ["elemental Ag", "O₂ gas at 1000 K and 1 bar"], "adds_to_formation_energy_eV": 0.35}, "unpaired_electrons": {"0": null, "-1": 1}}, "ground_state": {"method": "r²SCAN", "program": "our DFT code", "energy_above_hull_meV_per_atom": 0, "magnetic_order": "none"}, "notes_on_the_results": {"notes": ["Aligned by the mean electrostatic potential, HSE06's valence-band top lies 0.87 eV below r²SCAN's, and its conduction-band bottom 0.42 eV above r²SCAN's, whose gap is 0.82 eV with the supercell's settings. Unless it is said below, a deep level stays put while those edges move, so its depth changes by that edge's shift.", "It isn't clear whether one of its orbitals shifts with a band edge from r²SCAN to HSE06, which leaves its donor level (between 1.27 and 2.11 eV below the conduction-band bottom) and its level (−1/−2) unsettled.", "At a charge of +1, with three unpaired electrons and 51% of the atoms' spin on one Rh, it has 2 O at 1.98 Å, where Ag had 2 O at 2.10 Å. At a charge of 0, with two unpaired electrons and 64% of the atoms' spin on one Rh, it has 2 O at 2.01 Å, where Ag had 2 O at 2.10 Å. At a charge of −1, with one unpaired electron and 47% of the atoms' spin on one Rh, it has 2 O at 2.04 Å, where Ag had 2 O at 2.10 Å. At a charge of −2, it has 2 O at 2.03 Å, where Ag had 2 O at 2.10 Å.", "At a charge of +1 the defect can capture an electron from the conduction-band bottom, which frees 1.27 eV. Its luminescence isn't settled, since its level (+1/0) turns on whether one of its orbitals moves with a band edge, which is in doubt, so these numbers are only for information. The atoms then move, by 0.5 amu^½ Å in mass-weighted distance, and give 0.07 eV to phonons, so the emission peaks at 1.20 eV. Of that relaxation, 0.02 eV is the correction for the cell's size, mostly for the ions' polarisation beyond it. The motion and its forces are only those within the cell. They relax too little within the cell for the phonons' energy to be told from noise, but by a classical estimate the band is 0.14 eV wide at half its height at 300 K. As it came, that energy is 64 meV, for a Huang–Rhys factor of 1.1, which is only for information. The two states' parabolas cross 5.3 eV up, which is the classical barrier to capture without light. Any error in HSE06's gap passes into these energies.", "Where Rh has a partly filled d or f shell, its levels are less sure, since r²SCAN misplaces such a shell. The spin isn't settled, since with no unpaired electrons the charge of 0 lies only about 0.01 eV higher than with two. This method has missed carriers that trap themselves on low-spin Co in its oxides, so it may miss one on Rh here, and a level near a band edge may in truth be deeper.", "The energy at a charge of +1 turns on whether one of its orbitals shifts with a band edge from r²SCAN to HSE06, so neither that nor its levels are settled. The energy at a charge of −2 turns on whether one of its orbitals shifts with a band edge from r²SCAN to HSE06, so neither that nor its levels are settled. Whether a charge more positive than 0 is stable isn't known, since that turns on an energy that this method can't give. Whether a charge more negative than −1 is stable isn't known, since that turns on an energy that this method can't give.", "These numbers aren't settled, and are only for information. With the Fermi level at the valence-band top, the formation energy came out at 1.84 eV at a charge of +2, 0.70 eV at +1 and 4.87 eV at −2. Counted from the valence-band top, the runs put the level (+1/0) at 0.84 eV and the level (−1/−2) at 1.91 eV."]}, "run_times": {"this_property": ["Our DFT code, r²SCAN single point (4 atoms, 256 k-points): 4 s on 4 vCPUs (AMD EPYC).", "Our DFT code, HSE06 single point with band energies (4 atoms, 432 k-points, bands at 4 k-points): 52 s on 16 vCPUs (AMD EPYC).", "Our DFT code, r²SCAN single point with band energies (4 atoms, 432 k-points, bands at 4 k-points): 4 s on 4 vCPUs (AMD EPYC).", "Our DFT code, r²SCAN DFPT Γ-point phonons, permittivity and Born charges with their ground state (4 atoms, 400 k-points, further k-points of its own for the field's response): 33 s on 4 vCPUs (Intel Xeon).", "pydefect, finite-size charge corrections, 23 runs: 2 to 3 s each on 4 vCPUs (AMD EPYC), summing to 61 s.", "Its runs, timed or not, include those on the perfect crystal, and any on an element, but not those behind its hull of competing phases."]}}